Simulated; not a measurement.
{"material": "amorphous SiO₂/largely crystalline HfO₂ with an oxide layer of 75% Zr and 25% Sr", "family": "dipole layers between amorphous silica and largely crystalline hafnia", "design": {"dopant": "Sr", "codopant": "Zr", "share": 75}, "added_cations_1e14_per_cm2": {"Sr": 1.81, "Zr": 5.44}, "method": "Learned potentials made this structure. NEP89 quenched the two films, and PET-MAD relaxed them, and then, with every mass set to 25 u, melted the middle of the stack at 5000 K, held it at 3200 K for 4.5 ps, cooled it to 1400 K in 9 ps and then to 100 K, and relaxed it. r²SCAN at 500 eV (PAW, Γ point, dipole correction) then relaxed it for up to 12 steps, towards 0.12 eV/Å. Atoms tagged 0 stayed where the potentials put them, and those tagged 2 moved as one body. The undoped stacks' and crystalline oxides' values were calculated beforehand in the DFT code, with the same PAW files. A threshold shift is the vacuum step of a blank, which is the same stack with a layer of HfO₂, less this stack's.", "check_against_measurements": "This method missed its check: for six elements, differences between mean shifts were 0.32 V off, where 0.25 was allowed and predicting no change gives 0.44. That supports a large change's direction, and not its size. The other quantities are unchecked. Measured with Sr alone, in other stacks: the most negative of five caps of unknown dose (Kirsch et al., Applied Physics Letters, 2008), whose shifts were 0.25 to 0.6 V in size (Sivasubramani et al., VLSI Symposium 2007). No measured shift was compared for Zr.", "limits": "There is no silicon channel, gate metal or fixed charge, and the layer was put at the interface by hand. The potentials have no explicit long-range electrostatics. PET-MAD's energies favour large dipoles more than r²SCAN's do, so it probably exaggerates differences between layers. The slab's free faces can set its gap. The melt's height is fixed by an assumed volume for each oxide, which the added thickness mostly repeats.", "note": "This is one small glass. Its step scatters from glass to glass by 0.6 to 1.2 V, depending on the layer, so only the mean of many is a prediction. A state's shares are as the DFT code divides it among the atoms, and another division would give other shares.", "zero_of_the_shifts": "The blank only adds HfO₂ to HfO₂, which should shift nothing, yet its vacuum step lies 0.26 ± 0.05 V from that of the stack with no layer, for an unknown cause. So the zero of these shifts is unsure by about that much, and those from the blank were mostly more negative than the measured ones.", "threshold_shift_of_all_cells_V": {"mean": -0.429, "standard_error": 0.064, "cells": 127, "mean_from_the_stack_with_no_layer": -0.161}, "r2SCAN": {"vacuum_step_hafnia_less_silica_eV": -1.381, "slab_gap_eV": 4.139, "highest_filled_state_shares": {"Si": 0.0, "O": 0.94, "Hf": 0.04, "Zr": 0.01, "Sr": 0.01}, "lowest_empty_state_shares": {"Si": 0.0, "O": 0.4, "Hf": 0.6, "Zr": 0.0, "Sr": 0.0}, "threshold_shift_V": -0.46, "largest_force_left_eV_per_angstrom": 0.035, "dopants": {"Sr": {"effective_coordination_number": 5.33, "oxygen_bond_angstrom": 2.527, "share_of_its_oxygens_on_Si": 0.2, "share_of_its_oxygens_on_Hf": 0.7}, "Zr": {"effective_coordination_number": 5.02, "oxygen_bond_angstrom": 2.069, "share_of_its_oxygens_on_Si": 0.46, "share_of_its_oxygens_on_Hf": 0.42}}, "Si_O_Si_bridges": 41, "oxygens_on_one_Si": 15, "O_O_bonds": 0}, "structure_from_the_learned_potentials": {"cell_angstrom": [10.5, 10.5, 29.0], "elements": "Si O O O O Si Si O O O Si O Si O O Si Si O Si Si O O O O O O O Si O O Si O O O O O O O Si O Si Si O O Si O Si O O O O Si O O O O Si O O O Si O O Si O O Si O O Si Si Si O O O O Hf O O Hf Hf O O O O O Hf O O O O O Hf O O O Hf O O O O O O Hf O O Hf Hf Hf O O O O O Hf O O Hf Hf Hf O O Hf O O Hf O O O O Hf Hf O O Hf O Hf O Hf Hf O Hf Hf O O O Zr Zr Sr O O O Sr Zr O O O O Zr O Zr O O Zr O O", "tags": "1111101001001000110101010100110100111100100110101001001000011110010110111121112112111211121211222122111121221212211111122222212121221122221222221111111111111111111111", "positions_angstrom": [[0.209, 9.27, 18.759], [6.944, 7.501, 12.746], [2.992, 8.777, 9.97], [7.887, 9.83, 12.587], [10.492, 7.858, 19.623], [1.683, 9.349, 5.867], [9.156, 6.911, 9.6], [3.358, 4.165, 8.463], [4.925, 0.256, 5.625], [8.435, 8.101, 10.508], [9.61, 0.079, 6.052], [5.833, 0.377, 8.092], [2.999, 2.226, 11.516], [0.012, 7.313, 8.744], [5.95, 8.423, 5.296], [5.747, 9.278, 8.362], [8.191, 2.393, 9.935], [3.057, 3.905, 11.896], [7.364, 8.308, 6.14], [6.766, 3.289, 12.263], [2.105, 6.207, 7.711], [0.3, 4.328, 12.314], [8.967, 1.576, 5.874], [8.184, 4.127, 12.515], [4.511, 8.769, 7.416], [5.535, 8.647, 9.819], [7.072, 8.589, 7.723], [4.584, 9.181, 5.822], [8.513, 1.013, 10.723], [2.092, 9.704, 12.263], [1.116, 0.447, 8.173], [3.938, 1.336, 12.472], [8.209, 4.13, 6.564], [3.106, 8.949, 5.144], [9.455, 7.859, 13.133], [2.162, 6.147, 12.671], [6.829, 3.003, 10.623], [7.062, 1.726, 12.884], [8.014, 2.541, 6.796], [8.266, 6.064, 8.464], [8.237, 8.278, 12.139], [0.682, 6.831, 7.339], [0.907, 7.991, 6.261], [0.68, 8.114, 11.136], [5.394, 7.78, 13.213], [1.533, 2.036, 8.158], [8.385, 0.843, 12.32], [8.243, 2.182, 8.368], [1.565, 5.188, 10.168], [2.145, 10.183, 7.179], [6.48, 2.259, 6.388], [1.673, 9.313, 10.727], [10.131, 0.107, 7.609], [10.202, 5.732, 6.683], [8.432, 7.576, 17.937], [7.892, 6.78, 5.97], [8.597, 5.654, 6.914], [3.987, 2.076, 7.198], [8.492, 9.428, 5.732], [9.402, 5.899, 10.843], [1.745, 4.894, 11.749], [3.9, 6.381, 9.656], [9.413, 3.396, 10.271], [5.31, 1.259, 6.829], [0.48, 10.253, 5.173], [3.386, 2.06, 9.937], [3.064, 2.584, 8.396], [1.112, 10.439, 9.714], [4.441, 7.602, 11.906], [2.675, 5.5, 9.031], [4.222, 7.818, 10.332], [9.393, 4.445, 11.483], [0.688, 2.484, 19.539], [3.645, 8.521, 16.676], [2.03, 9.313, 22.042], [5.512, 4.009, 12.86], [7.433, 9.336, 18.036], [7.384, 5.824, 19.979], [9.028, 9.313, 22.04], [2.1, 7.143, 19.824], [2.022, 4.09, 19.311], [3.78, 8.987, 23.855], [7.461, 1.961, 15.73], [2.854, 5.96, 15.612], [7.274, 1.211, 20.058], [2.025, 1.34, 21.84], [1.877, 7.767, 16.292], [0.491, 5.33, 20.149], [3.356, 5.383, 20.143], [5.529, 4.061, 22.04], [3.349, 2.651, 19.861], [9.03, 4.065, 22.044], [6.074, 7.417, 20.017], [7.334, 9.507, 15.978], [3.778, 1.294, 23.795], [0.278, 6.546, 23.805], [3.78, 10.426, 22.324], [2.022, 1.184, 14.791], [7.279, 6.545, 23.8], [2.03, 4.065, 22.039], [4.008, 7.927, 19.854], [5.803, 7.947, 18.087], [3.047, 0.783, 17.852], [4.07, 9.373, 18.349], [0.281, 3.735, 23.854], [9.262, 10.263, 18.441], [5.528, 7.84, 23.43], [0.278, 10.428, 22.325], [8.455, 3.572, 16.522], [7.277, 3.735, 23.856], [4.522, 3.836, 15.463], [0.278, 8.988, 23.854], [9.026, 1.341, 21.844], [7.214, 8.94, 20.106], [5.364, 1.588, 19.591], [5.219, 2.787, 17.981], [7.36, 5.117, 16.212], [9.208, 1.51, 19.625], [9.274, 6.2, 19.105], [9.028, 7.841, 23.431], [9.03, 6.592, 21.846], [3.78, 6.545, 23.802], [5.528, 2.589, 23.43], [5.526, 1.34, 21.844], [0.278, 1.295, 23.797], [2.128, 1.003, 19.672], [7.277, 8.986, 23.855], [3.957, 0.137, 20.232], [5.526, 6.588, 21.847], [10.154, 3.472, 15.357], [9.029, 2.59, 23.43], [2.028, 7.842, 23.434], [8.652, 2.857, 18.354], [9.906, 5.183, 17.443], [0.279, 5.18, 22.331], [5.53, 9.311, 22.038], [3.78, 5.178, 22.329], [7.279, 1.294, 23.801], [1.119, 4.865, 16.045], [7.279, 5.177, 22.329], [2.027, 6.592, 21.849], [2.029, 2.59, 23.426], [7.28, 10.428, 22.327], [3.778, 3.736, 23.854], [1.978, 3.922, 14.379], [4.686, 0.889, 15.329], [0.733, 2.338, 13.843], [6.587, 0.478, 14.883], [5.103, 5.944, 16.738], [5.715, 0.084, 18.231], [2.265, 3.649, 17.328], [0.3, 0.011, 20.146], [8.596, 7.122, 15.526], [1.002, 7.81, 13.13], [5.171, 9.304, 13.776], [0.404, 8.839, 17.172], [1.478, 1.969, 11.973], [9.606, 1.235, 13.25], [3.309, 10.452, 13.851], [1.887, 6.356, 17.998], [3.859, 4.84, 13.941], [2.071, 8.798, 14.527], [0.47, 6.67, 15.092], [3.871, 2.335, 16.645], [1.972, 9.217, 19.042], [5.012, 6.59, 14.233]]}, "structure_after_r2SCAN": {"cell_angstrom": [10.5, 10.5, 29.0], "elements": "Si O O O O Si Si O O O Si O Si O O Si Si O Si Si O O O O O O O Si O O Si O O O O O O O Si O Si Si O O Si O Si O O O O Si O O O O Si O O O Si O O Si O O Si O O Si Si Si O O O O Hf O O Hf Hf O O O O O Hf O O O O O Hf O O O Hf O O O O O O Hf O O Hf Hf Hf O O O O O Hf O O Hf Hf Hf O O Hf O O Hf O O O O Hf Hf O O Hf O Hf O Hf Hf O Hf Hf O O O Zr Zr Sr O O O Sr Zr O O O O Zr O Zr O O Zr O O", "tags": "1111101001001000110101010100110100111100100110101001001000011110010110111121112112111211121211222122111121221212211111122222212121221122221222221111111111111111111111", "positions_angstrom": [[0.546, 9.079, 18.588], [7.072, 7.398, 12.649], [3.079, 8.82, 9.964], [7.966, 9.778, 12.59], [10.84, 7.673, 19.458], [1.683, 9.349, 5.867], [9.175, 6.884, 9.593], [3.358, 4.165, 8.463], [4.925, 0.256, 5.625], [8.524, 8.111, 10.486], [9.61, 0.079, 6.052], [5.833, 0.377, 8.092], [3.098, 2.155, 11.451], [0.012, 7.313, 8.744], [5.95, 8.423, 5.296], [5.747, 9.278, 8.362], [8.294, 2.343, 9.925], [3.158, 3.837, 11.787], [7.364, 8.308, 6.14], [6.891, 3.209, 12.229], [2.105, 6.207, 7.711], [0.383, 4.293, 12.296], [8.967, 1.576, 5.874], [8.29, 4.059, 12.504], [4.511, 8.769, 7.416], [5.586, 8.622, 9.813], [7.072, 8.589, 7.723], [4.584, 9.181, 5.822], [8.626, 0.941, 10.675], [2.113, 9.689, 12.239], [1.116, 0.447, 8.173], [4.051, 1.246, 12.374], [8.209, 4.13, 6.564], [3.106, 8.949, 5.144], [9.581, 7.83, 13.092], [2.296, 6.068, 12.606], [6.937, 2.941, 10.603], [7.206, 1.661, 12.846], [8.014, 2.541, 6.796], [8.266, 6.064, 8.464], [8.35, 8.234, 12.116], [0.682, 6.831, 7.339], [0.907, 7.991, 6.261], [0.811, 8.021, 11.08], [5.534, 7.659, 13.145], [1.533, 2.036, 8.158], [8.509, 0.775, 12.27], [8.243, 2.182, 8.368], [1.571, 5.152, 10.154], [2.145, 10.183, 7.179], [6.48, 2.259, 6.388], [1.727, 9.293, 10.701], [10.131, 0.107, 7.609], [10.202, 5.732, 6.683], [8.76, 7.375, 17.792], [7.892, 6.78, 5.97], [8.597, 5.654, 6.914], [3.987, 2.076, 7.198], [8.492, 9.428, 5.732], [9.406, 5.857, 10.828], [1.829, 4.814, 11.716], [3.899, 6.382, 9.646], [9.522, 3.339, 10.258], [5.31, 1.259, 6.829], [0.48, 10.253, 5.173], [3.458, 1.989, 9.875], [3.064, 2.584, 8.396], [1.12, 10.404, 9.7], [4.512, 7.548, 11.882], [2.675, 5.5, 9.031], [4.268, 7.805, 10.319], [9.484, 4.4, 11.462], [1.023, 2.275, 19.348], [3.955, 8.294, 16.494], [2.398, 9.122, 21.826], [5.615, 3.927, 12.758], [7.771, 9.15, 17.888], [7.728, 5.562, 19.804], [9.396, 9.122, 21.824], [2.437, 6.955, 19.625], [2.35, 3.885, 19.143], [4.148, 8.796, 23.639], [7.725, 1.718, 15.646], [3.062, 5.779, 15.468], [7.629, 0.869, 19.863], [2.394, 1.149, 21.624], [2.163, 7.59, 16.139], [0.842, 5.14, 19.966], [3.716, 5.19, 19.91], [5.897, 3.87, 21.825], [3.693, 2.447, 19.637], [9.398, 3.874, 21.828], [6.403, 7.141, 19.765], [7.637, 9.273, 15.829], [4.147, 1.103, 23.579], [0.646, 6.355, 23.589], [4.149, 10.235, 22.108], [2.242, 1.046, 14.736], [7.647, 6.354, 23.584], [2.398, 3.874, 21.823], [4.354, 7.714, 19.642], [6.141, 7.746, 17.862], [3.379, 0.568, 17.65], [4.414, 9.158, 18.146], [0.65, 3.544, 23.638], [9.599, 10.066, 18.272], [5.897, 7.65, 23.215], [0.646, 10.237, 22.109], [8.659, 3.359, 16.426], [7.646, 3.544, 23.64], [4.71, 3.68, 15.301], [0.646, 8.798, 23.638], [9.395, 1.15, 21.628], [7.545, 8.644, 19.921], [5.732, 1.372, 19.373], [5.564, 2.585, 17.783], [7.572, 4.902, 16.104], [9.554, 1.303, 19.453], [9.601, 6.018, 18.968], [9.396, 7.65, 23.215], [9.398, 6.401, 21.63], [4.148, 6.354, 23.587], [5.896, 2.398, 23.214], [5.895, 1.149, 21.628], [0.647, 1.104, 23.581], [2.483, 0.804, 19.459], [7.645, 8.795, 23.639], [4.317, -0.061, 20.012], [5.895, 6.397, 21.631], [10.351, 3.286, 15.274], [9.397, 2.399, 23.214], [2.396, 7.651, 23.218], [8.907, 2.668, 18.26], [10.162, 4.969, 17.315], [0.648, 4.989, 22.115], [5.898, 9.12, 21.822], [4.148, 4.988, 22.113], [7.648, 1.103, 23.585], [1.322, 4.7, 15.934], [7.648, 4.986, 22.113], [2.396, 6.401, 21.634], [2.397, 2.399, 23.21], [7.648, 10.237, 22.111], [4.147, 3.545, 23.638], [2.138, 3.771, 14.24], [4.933, 0.738, 15.18], [0.903, 2.168, 13.804], [6.842, 0.248, 14.777], [5.324, 5.739, 16.601], [6.05, -0.12, 18.008], [2.528, 3.472, 17.16], [0.662, -0.197, 19.943], [8.788, 6.901, 15.392], [1.141, 7.734, 13.058], [5.359, 9.176, 13.716], [0.713, 8.683, 17.002], [1.575, 1.922, 11.899], [9.753, 1.108, 13.186], [3.512, 10.333, 13.766], [2.151, 6.158, 17.817], [3.998, 4.728, 13.82], [2.341, 8.645, 14.407], [0.684, 6.531, 14.978], [4.147, 2.169, 16.483], [2.323, 9.006, 18.844], [5.193, 6.451, 14.141]]}, "run_times": ["melt and quench of 2 cells with the learned potential PET-MAD, 64 runs (166 atoms): 2,000 to 5,212 s each on 4 vCPUs (AMD EPYC, Intel Xeon).", "r²SCAN relaxation, 128 runs (166 atoms): 101 to 847 s each on 16 vCPUs (AMD EPYC, Intel Xeon).", "HSE06 single point, 4 runs (166 atoms): 490 to 643 s each on 16 vCPUs (AMD EPYC)."]}